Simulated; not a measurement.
{"material": "amorphous Si₉₅Y₅ oxynitride with 70% N", "family": "silicate glasses and oxynitrides", "design": {"base": "Si", "second": "Y", "second_percent": 5, "third": null, "third_percent": 0, "fourth": null, "fourth_percent": 0, "nitrogen": 70}, "nominal_atomic_percent": {"N": 41.58, "O": 17.82, "Si": 38.57, "Y": 2.03}, "method": "One cell of this glass, which learned potentials quenched from the melt and DFT then relaxed. One cell's values scatter about the glass's. Springs kept the hot anions from pairing. So fast a quench leaves more disorder than a real glass has, and the composition may really crystallise or unmix. VASP then calculated the cells in r²SCAN+rVV10 at one k-point, without spin. A cell counts as relaxed if no force is over 0.15 eV/Å. A learned potential proposes how the ions follow a strain or a field, and directions in which it slides are pinned. That can leave one cell's modulus a fifth too high. The moduli are Voigt's averages, an upper bound. Neighbours are counted within 1.32 times the cation's usual distance to its three nearest anions, and their means are over the cations. The mean bond length averages each kind of bond's median. The formation energy is from the elements' crystals and molecules, whose runs had their own cutoff and k-meshes, with no correction. The electrons' responses are plain r²SCAN's. The spectrum is of independent electrons on a finer mesh, with the empty bands raised by HSE06's shift. Tauc's line is fitted where α is 30,000 to 200,000 per cm, and no gap is given where it ends well below the cells' lowest transitions. The index is at 633 nm, from ε∞ in a finite field, with that spectrum's dispersion.", "check_against_measurements": {"summary": "Against measurements on dense films and bulk glasses of oxides and oxynitrides, this method's mean error, and its root-mean-square error in a change, were: density 1% low and 5% (45 cases); Young's modulus 18% low and 21% (29 cases); index 1% high and 3% (34 cases); dielectric constant κ 3% low and 37% (76 cases); Tauc gap 13% low and 23% (31 cases, and 1 with no value). Over amorphous materials of all sorts, they were 1% high and 2% for 50 bond lengths, and 1% high and 13% for 53 coordination numbers. No formation energy or thermal conductivity was compared.", "properties": {"density": {"bar": "met", "least_change_taken_as_resolved": "12%"}, "Young's modulus": {"bar": "missed, with an error in a change of 21% (23% among films), against a bar of 11% and 64% for predicting no change", "least_change_taken_as_resolved": "26%"}, "refractive index": {"bar": "missed, with an error in a change of 4.1% among films, against a bar of 3.5% and 19% for predicting no change", "least_change_taken_as_resolved": "7%"}, "dielectric constant κ": {"bar": "missed, with an error in a change of 37% (45% among films), against a bar of 15% and 90% for predicting no change", "least_change_taken_as_resolved": "45%"}, "Tauc gap": {"bar": "missed, with an error in a change of 23%, against a bar of 9% and 39% for predicting no change", "least_change_taken_as_resolved": "26%"}, "mean bond length": {"bar": "missed, with an error in a change of 2.7% among films, against a bar of 2% and 22% for predicting no change", "least_change_taken_as_resolved": "4%"}, "mean coordination number": {"bar": "missed, with an error in a change of 13% (15% among films), against a bar of 10% and 69% for predicting no change", "least_change_taken_as_resolved": "17%"}}}, "atoms_in_the_cell": {"N": 42, "O": 18, "Si": 39, "Y": 2}, "density_g_per_cm3": 3.114, "youngs_modulus_gpa": 212.327, "mean_coordination": 4.098, "mean_bond_length_angstrom": 1.766, "formation_energy_ev_per_atom": -1.599, "static_dielectric_constant": 8.007, "refractive_index": 1.934, "tauc_gap_ev": 4.656, "bulk_modulus_gpa": 142.794, "shear_modulus_gpa": 84.783, "electronic_dielectric_constant": 3.645, "hse06_gap_between_levels_at_gamma_ev": 4.559, "failures": [], "structure_from_the_learned_potential": {"cubic_cell_side_angstrom": 10.463, "positions_angstrom": {"N": [[5.947, 1.488, 9.882], [3.57, 1.487, 0.81], [4.328, 1.895, 3.388], [3.874, 6.934, 5.181], [8.646, 2.131, 5.83], [3.266, 5.176, 9.808], [9.94, 7.399, 0.137], [10.201, 1.228, 8.056], [6.162, 3.164, 5.23], [0.151, 6.314, 2.831], [9.776, 3.934, 8.149], [8.961, 7.926, 8.107], [3.48, 4.075, 4.695], [6.367, 0.054, 3.8], [10.463, 8.931, 2.468], [6.086, 0.841, 6.855], [9.831, 7.532, 5.273], [3.694, 0.206, 8.542], [6.177, 5.303, 3.707], [6.443, 8.033, 2.674], [0.793, 2.807, 4.545], [9.286, 1.16, 2.672], [8.561, 2.325, 10.404], [6.985, 8.235, 5.611], [0.089, 0.174, 5.098], [4.786, 9.306, 0.371], [7.271, 7.927, 10.41], [0.971, 9.166, 8.57], [9.92, 3.797, 1.91], [1.233, 0.862, 2.475], [8.033, 5.923, 1.743], [7.323, 2.678, 2.626], [4.409, 2.796, 8.15], [5.281, 6.532, 1.131], [2.094, 7.286, 0.843], [1.581, 8.252, 4.38], [5.574, 4.596, 9.414], [1.428, 5.355, 5.032], [2.237, 3.587, 2.226], [8.085, 5.707, 6.726], [7.179, 3.265, 7.89], [10.106, 0.07, 0.175]], "O": [[7.945, 10.287, 9.245], [1.096, 6.542, 8.663], [3.78, 1.659, 5.908], [2.768, 8.905, 6.685], [7.287, 0.286, 1.338], [8.42, 10.085, 6.658], [8.141, 5.492, 9.551], [4.205, 9.63, 4.884], [8.614, 9.413, 3.922], [3.638, 9.951, 2.589], [0.827, 5.102, 0.317], [3.299, 8.065, 9.147], [0.761, 2.653, 10.251], [3.808, 5.238, 7.079], [4.778, 3.935, 1.427], [2.246, 9.807, 0.472], [6.381, 8.809, 7.971], [8.639, 4.561, 4.035]], "Si": [[3.185, 8.485, 0.266], [2.612, 0.359, 1.686], [8.251, 4.689, 8.146], [7.497, 0.935, 2.849], [0.017, 7.741, 8.956], [4.733, 5.15, 0.324], [9.519, 0.804, 6.4], [6.455, 6.314, 2.433], [4.633, 0.17, 3.676], [7.082, 2.288, 6.452], [3.084, 8.428, 5.167], [7.518, 0.946, 10.316], [4.484, 2.741, 4.873], [8.791, 2.613, 1.643], [4.511, 0.516, 10.14], [4.072, 4.441, 8.482], [5.923, 2.977, 8.995], [9.319, 5.222, 2.636], [0.716, 6.798, 4.42], [0.941, 3.693, 1.057], [0.467, 7.543, 1.59], [5.92, 8.184, 0.975], [7.101, 8.912, 3.971], [7.044, 3.865, 3.861], [0.338, 1.366, 3.865], [0.141, 0.017, 9.144], [10.332, 10.454, 1.764], [9.922, 2.621, 9.179], [8.597, 7.337, 6.441], [7.656, 8.709, 8.982], [4.414, 1.273, 7.358], [3.793, 2.765, 1.941], [1.867, 6.071, 10.056], [1.923, 3.879, 3.949], [2.696, 9.25, 8.202], [8.382, 6.631, 0.211], [3.101, 5.514, 5.56], [6.82, 9.732, 6.678], [10.27, 9.05, 4.3]], "Y": [[9.941, 4.049, 5.91], [5.9, 6.104, 5.777]]}}, "structure_relaxed_by_dft": {"cubic_cell_side_angstrom": 10.466, "positions_angstrom": {"N": [[5.95, 1.492, 9.891], [3.573, 1.497, 0.808], [4.337, 1.902, 3.384], [3.877, 6.93, 5.189], [8.647, 2.135, 5.818], [3.271, 5.189, 9.816], [9.944, 7.385, 0.147], [10.195, 1.227, 8.055], [6.165, 3.176, 5.239], [0.155, 6.306, 2.836], [9.785, 3.944, 8.149], [8.962, 7.926, 8.114], [3.48, 4.077, 4.698], [6.364, 0.052, 3.801], [0.007, 8.93, 2.471], [6.091, 0.843, 6.858], [9.826, 7.535, 5.27], [3.697, 0.206, 8.542], [6.185, 5.312, 3.725], [6.448, 8.037, 2.679], [0.784, 2.812, 4.525], [9.285, 1.148, 2.674], [8.566, 2.326, 10.404], [7.002, 8.237, 5.614], [0.088, 0.181, 5.089], [4.78, 9.31, 0.379], [7.272, 7.928, 10.414], [0.974, 9.165, 8.583], [9.929, 3.789, 1.909], [1.217, 0.87, 2.446], [8.033, 5.913, 1.749], [7.334, 2.678, 2.641], [4.416, 2.797, 8.151], [5.282, 6.538, 1.141], [2.098, 7.293, 0.846], [1.577, 8.251, 4.389], [5.572, 4.597, 9.418], [1.428, 5.355, 5.03], [2.246, 3.589, 2.221], [8.086, 5.711, 6.735], [7.189, 3.259, 7.9], [10.067, 0.053, 0.162]], "O": [[7.918, 10.289, 9.239], [1.096, 6.543, 8.664], [3.785, 1.658, 5.902], [2.763, 8.904, 6.684], [7.291, 0.282, 1.338], [8.428, 10.092, 6.654], [8.136, 5.488, 9.558], [4.212, 9.621, 4.881], [8.618, 9.417, 3.919], [3.621, 9.964, 2.599], [0.835, 5.1, 0.318], [3.303, 8.067, 9.149], [0.766, 2.653, 10.245], [3.771, 5.23, 7.091], [4.797, 3.941, 1.432], [2.248, 9.821, 0.46], [6.379, 8.8, 7.964], [8.646, 4.57, 4.039]], "Si": [[3.184, 8.492, 0.268], [2.609, 0.372, 1.678], [8.253, 4.685, 8.152], [7.499, 0.931, 2.854], [0.012, 7.741, 8.97], [4.739, 5.158, 0.327], [9.528, 0.81, 6.392], [6.456, 6.316, 2.441], [4.631, 0.175, 3.678], [7.089, 2.293, 6.459], [3.085, 8.424, 5.167], [7.522, 0.949, 10.319], [4.49, 2.745, 4.871], [8.794, 2.612, 1.641], [4.513, 0.522, 10.142], [4.069, 4.437, 8.495], [5.931, 2.977, 9.004], [9.327, 5.216, 2.63], [0.712, 6.797, 4.425], [0.946, 3.688, 1.055], [0.474, 7.539, 1.597], [5.924, 8.194, 0.978], [7.105, 8.917, 3.975], [7.05, 3.869, 3.865], [0.329, 1.367, 3.845], [0.135, 0.016, 9.141], [10.328, 10.444, 1.748], [9.923, 2.624, 9.178], [8.601, 7.342, 6.446], [7.652, 8.707, 8.984], [4.417, 1.275, 7.359], [3.803, 2.771, 1.938], [1.868, 6.079, 10.06], [1.927, 3.878, 3.941], [2.697, 9.252, 8.202], [8.38, 6.628, 0.216], [3.09, 5.511, 5.566], [6.826, 9.739, 6.68], [10.277, 9.056, 4.303]], "Y": [[9.946, 4.064, 5.905], [5.896, 6.105, 5.793]]}}, "run_times": ["melt and quench on the learned potential PET-MAD-S 1.6 (with VASP's single points, to correct its pressure), 6 runs (101 atoms): 5,508 to 5,727 s each on 4 vCPUs (AMD EPYC).", "r²SCAN+rVV10 relaxation in VASP, 6 runs (101 atoms): 173 to 13,468 s each on 16 vCPUs (AMD EPYC, Intel Xeon).", "r²SCAN response to a field in VASP, 4 runs (101 atoms): 782 to 1,420 s each on 16 vCPUs (AMD EPYC).", "r²SCAN+rVV10 force constants in VASP, 4 runs (101 atoms): 385 to 915 s each on 16 vCPUs (AMD EPYC, Intel Xeon).", "r²SCAN+rVV10 elastic constants in VASP, 5 runs (101 atoms): 467 to 967 s each on 16 vCPUs (AMD EPYC, Intel Xeon).", "HSE06 levels in VASP, 4 runs (101 atoms): 80 to 133 s each on 16 vCPUs (AMD EPYC).", "r²SCAN optical spectrum in VASP, 4 runs (101 atoms): 314 to 758 s each on 16 vCPUs (AMD EPYC, Intel Xeon)."]}